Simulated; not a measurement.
{"formula": "Sr2NiPt3Al4", "space_group": "P-4m2", "property": "surface energy and work function", "of": {"face": "(1 0 0)", "terminations": ["SrPt2Al2, with SrNiPtAl2 at 2.18 Å beneath it as cut", "SrNiPtAl2, with SrPt2Al2 at 2.18 Å beneath it as cut"]}, "method": {"name": "r²SCAN on a slab", "program": "dft", "known_error": "In our r²SCAN tests, work functions were 0.2 eV too low on average and up to 0.7 (37 faces of 16 crystals), and five elements' mean surface energies within 21% of measurement; compounds' are untested."}, "notes": ["The slab has no spin, so any moment that Ni would take up at the face is left out.", "The surface stress is rough: in our test on one face of a metal, it went from 0.8 to 1.9 N/m with the mesh and the thickness.", "The cut breaks 13.5 Sr–Al (3.34 to 3.42 Å), 11.3 Sr–Pt (3.28 to 3.34 Å), 6.8 Pt–Al (2.47 to 2.56 Å), 4.5 Al–Al (3.08 Å), 2.3 Ni–Al (2.47 Å) and 2.3 Sr–Ni (3.28 Å) bonds per nm², for the two new faces together.", "The slab's two sides differ, so its energy and stress are their means, and any pair of numbers is in the order of the terminations.", "The slab is bare and stoichiometric. A learned potential (PET-OMat) chose its cut and starting positions, from which r²SCAN relaxed it, with its middle held. A reconstruction may have been missed, and no other thickness was tried.", "The values leave out spin–orbit coupling."], "values": {"mean_surface_energy_J_per_m2": 1.13, "work_function_eV": [3.68, 3.64], "mean_tensile_surface_stress_averaged_over_directions_N_per_m": 1.0, "outer_atoms_move_out_from_slab_middle_A": [{"Sr": 0.09, "Pt": {"least": -0.23, "greatest": -0.12}, "Al": {"least": -0.14, "greatest": 0.1}}, {"Sr": 0.05, "Ni": -0.37, "Pt": -0.11, "Al": {"least": -0.14, "greatest": 0.07}}]}, "structure": {"cell": {"a": 4.36, "c": 10.163}, "sites": [["Sr", "2g", 0, 0.5, 0.2412], ["Ni", "1a", 0, 0, 0], ["Pt", "1b", 0.5, 0.5, 0], ["Pt", "2g", 0, 0.5, 0.6318], ["Al", "1c", 0.5, 0.5, 0.5], ["Al", "1d", 0, 0, 0.5], ["Al", "2g", 0, 0.5, 0.8855]], "relaxed_in": "r²SCAN", "starting_structure": "a calculated one from the Alexandria database", "slab": {"atoms": 30, "thickness_A": 13.1, "surface_cell": {"a": 4.36, "b": 10.16, "gamma": 90.0}}}, "ground_state": {"method": "r²SCAN", "program": "dft", "energy_above_hull_meV_per_atom": 52, "magnetic_order": "none"}, "run_times": {"this_property": ["The learned potential PET-OMat, first guess at the structure, which DFT may not use (10 atoms): 6 s on 4 vCPUs (Intel Xeon).", "The learned potential PET-OMat, screening and relaxations of candidate slabs, 3 runs (at most 112 atoms): from 24 s (1 face) to 3.9 min (13 faces) on 16 vCPUs (AMD EPYC), summing to 5.2 min.", "r²SCAN relaxation in a fixed cell, 6 runs (cell with vacuum): from 36 s (20 atoms, 81 k-points, 4 steps) to 3.5 min (60 atoms, 20 k-points, 5 steps) on 16 vCPUs, summing to 11 min.", "r²SCAN single point, 11 runs: from 15 s (10 atoms, 1,183 k-points) to 2.8 min (60 atoms, 35 k-points, cell with vacuum) on 16 vCPUs, summing to 13 min.", "Together these used 7.6 vCPU-hours.", "These runs were for 6 cuts of its faces together."]}}